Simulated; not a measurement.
{"formula": "K3CeNp2S6", "space_group": "C2/m", "property": "Bader charges", "method": {"name": "r²SCAN+rVV10, with Bader's analysis of the density", "program": "our DFT code", "known_error": "In our tests on over 100 crystals, our DFT code's and VASP's mean charges of an element differed by 0.01 e in the median, and by about 0.3 e at most, in perchlorates, where our DFT code's match a calculation with all the electrons."}, "notes": ["A Bader charge is not an oxidation state: in a salt it's usually smaller, and in an alloy it also counts how the atoms share the space.", "Our own script averages the atoms' charges, and gives any maximum of the density on a bond between two like atoms of a non-metal or metalloid to those atoms.", "The values leave out spin–orbit coupling.", "The remaining notes are on the crystal's structure and ground state.", "r²SCAN leaves the 4f electron of trivalent Ce at the Fermi level, which can make an insulator a metal. A partly filled 4f shell has several states in r²SCAN, and a calculation can end in one that is up to 0.1 eV per atom above the lowest.", "A partly filled 5f shell has several states in r²SCAN, and a calculation can end in one that is up to 0.1 eV per atom above the lowest, with another gap and another ranking of the magnetic orders.", "The ground state's moments on neptunium are the spins alone, without the orbital moments that spin–orbit coupling brings. The real moments on neptunium, and their order, may be quite different, or they may vanish.", "r²SCAN puts the filled 5f levels of neptunium too high and the empty ones too low, so the real gap may be much wider than r²SCAN's.", "r²SCAN+rVV10 can choose the wrong magnetic order, or give one to a crystal that really has none."], "caution": "The crystal's structure or ground state is in some doubt; see the notes after the results.", "structure": {"cell": {"a": 7.228, "b": 12.524, "c": 7.636, "beta": 108.4}, "sites": [["K", "2a", 0, 0, 0], ["K", "4g", 0, 0.3343, 0], ["Ce", "2d", 0, 0.5, 0.5], ["Np", "4h", 0, 0.1669, 0.5], ["S", "4i", 0.2324, 0, 0.708], ["S", "8j", 0.2379, 0.3315, 0.7084]], "relaxed_in": "r²SCAN+rVV10", "starting_structure": "a calculated one from the Alexandria database"}, "values": {"mean_charges_e": {"K": 0.8, "Ce": 1.85, "Np": 1.89, "S": -1.34}, "mean_basin_volumes_Å3": {"K": 21.1, "Ce": 20.6, "Np": 21.4, "S": 33.6}}, "ground_state": {"method": "r²SCAN+rVV10", "program": "our DFT code", "energy_above_hull_meV_per_atom": 0, "magnetic_order": "ferromagnetic", "kind_of_order_is_decided_in_this_method": false}, "notes_on_the_results": {"notes": ["The remaining notes are on the crystal's structure and ground state.", "The magnetic order is undecided, since an order that lay near or below parallel spins in rougher runs has no final run on this structure."]}, "run_times": {"this_property": ["Our DFT code, r²SCAN+rVV10 single point with Bader charges (24 atoms, 72 k-points, spin-polarised): 40 min on 16 vCPUs (Intel Xeon)."]}}